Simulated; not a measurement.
{"property": "adsorption energy", "adsorbate": "SiBr4", "adsorbate_name": "silicon tetrabromide", "adsorbate_formula": "Br4Si", "surface": "bare cubic TaN(100), distorted", "series": ["Adsorption of the compounds SiX4 on bare cubic TaN(100), distorted, changing the ligands"], "definition": "The energy of the slab with one adsorbate, less those of the relaxed clean slab and the free adsorbate, so that a negative one means binding. It has no zero-point, thermal or spin–orbit term.", "method": "Plane-wave PAW DFT, with a dipole correction and Gaussian smearing of 0.2 eV, extrapolated to none. r²SCAN+rVV10 relaxed the slabs at a cutoff of 570 eV with a Γ-centred 3×3 mesh. rev-vdW-DF2 and vdW-DF2 each relaxed the lowest structure and its references again, with no search of its own (so a looser form may be lower in it) and with the slab scaled to its own lattice, at 510 eV (570 for vdW-DF2). The free adsorbate is in a box, at Γ with 0.01 eV of smearing. The DFT code's cutoffs are the middle of a smooth edge, and its single points have its search for lower electronic states. The slab's runs have no spin.", "slab": "The slab was cut from the bulk crystal, with 3 atomic layers. The lowest is held at the bulk's places. The best arrangements from annealing with the learned potential PET-MAD-S were at most 0.01 eV lower in DFT. Its cell has 48 Ta and 48 N, and one adsorbate on one side, which is 0.65 per nm².", "search": "The learned potential PET-MAD with D3 and another learned potential proposed poses from 208 starts and 48 further moves. DFT took a few steps in 11 trials, and went on to relax 3. The search was for the whole molecule, and didn't look for its reactions, whose products may lie much lower. Starts were put in contact, so a barrier may lie between the gas and a structure here.", "known_errors": "Against 5 measured energies of small molecules on RuO₂, IrO₂ and TiN, r²SCAN+rVV10 failed our check. It missed them by 0.47 eV on average (41% of their mean), mostly binding too strongly. The other methods' errors in the energies were 31% in rev-vdW-DF2, 17% in vdW-DF2 and 36% in RPBE. None of those adsorbates had Br or Si. Against the RPA on its own structures, on Cu, Ru, Mo and TiN, r²SCAN+rVV10 bound molecules more strongly by 0.42 eV on average (44%, in 38 cases), and atoms and radicals by 0.45 eV (12%, in 17). rev-vdW-DF2 did so by 21% and 13%. In 70 random cases, two searches that were at least as thorough as this one differed by over 0.05 eV in five (by up to 1.2 eV, or about 50%), and in a sixth only one of them found a minimum with the molecule whole. So a lower structure is missed in a few per cent or more. In 25 cases, 1.3 to 2 times the area moved the energy by 0.02 eV on average (1%), and 0.19 at most. On ten metallic faces two more held layers moved CO's and O's energies by 0.06 eV on average (2%), and by 0.13 at most. ", "notes": ["Real cubic TaN has vacancies. This perfect, thin slab distorts, which lifts one top N in four and lowers the energy by about 0.17 eV for each top Ta. That pattern is this cell's, not a measured one, and an adsorbate can change it.", "The energies here count from a higher, metastable form."], "doubts": ["Some of these results are doubtful; see the notes after them."], "adsorption_energy_eV": {"r²SCAN+rVV10": -4.74, "rev-vdW-DF2": -4.27, "vdW-DF2": null}, "why_null": {"vdW-DF2": "It didn't keep this form in that functional. It is split into Si (bonded to the surface's N) and 4 × Br (bonded to the surface's Ta). Within the adsorbate 4 Br–Si bonds opened."}, "agreement": "The 2 functionals agree on the sign. They span 0.47 eV, or 10% of r²SCAN+rVV10's value.", "lower_product_from_another_start": {"about": "So in r²SCAN+rVV10 the whole adsorbate is at best metastable. The barrier to this wasn't calculated and may be high, and other products may lie lower.", "binding": "It is split into Br2Si (bonded to the surface's N and Ta) and 2 × Br (bonded to the surface's Ta). Within the adsorbate 2 Br–Si bonds opened. Within the slab 3 Ta–N bonds opened.", "energy_from_the_same_zero_eV": {"r²SCAN+rVV10": -4.98, "rev-vdW-DF2": -4.38, "vdW-DF2": -4.45}}, "in_r²SCAN+rVV10": {"geometry": {"about": "A bond here is a distance within 0.4 Å of the sum of two covalent radii, or 0.3 Å with H.", "binding": "4 of its Br are each bonded to 1 Ta of the surface; its Si is bonded to 1 N of the surface.", "bonds_to_the_surface": {"adsorbate Br (which had bonds to 1 Si) to surface Ta (which had 5 N among its neighbours)": {"ang": [2.64, 2.64, 2.64, 2.64], "bond_index_ICOBI": [0.55, 0.55, 0.55, 0.55]}, "adsorbate Si (which had bonds to 4 Br) to surface N (which had bonds to 5 Ta)": {"ang": [1.84], "bond_index_ICOBI": [0.78]}}, "height_of_its_lowest_Br_over_the_outermost_N_ang": 1.92, "its_most_changed_bonds_free_and_adsorbed_ang": {"Br–Si": [[2.194, 2.751], [2.194, 2.75], [2.194, 2.741], [2.194, 2.739]]}, "largest_move_in_the_slab_but_for_H_ang": {"N": 0.42}, "shortest_distance_to_its_periodic_images_ang": 8.49}, "parts_of_the_energy_eV": {"straining_the_slab": 1.03, "straining_the_adsorbate": 6.02, "joining_the_two_in_those_shapes": -11.79}, "rVV10's_term_within_the_whole_eV": -0.78, "bader_charges_e": {"net_on_the_adsorbate's_atoms": -1.05, "at_its_closest_bonds_before_and_after": {"adsorbate Br (which had bonds to 1 Si)": [-0.68, -0.6], "surface Ta (which had 5 N among its neighbours)": [1.81, 1.85], "adsorbate Si (which had bonds to 4 Br)": [2.72, 1.32], "surface N (which had bonds to 5 Ta)": [-1.67, -1.88]}}, "dipole_of_the_free_adsorbate_debye": 0.01, "work_function_clean_and_covered_eV": [3.35, 4.35], "d_band_centre_of_the_clean_site_from_the_fermi_level_eV": {"Ta": 0.54}, "vibrations": {"about": "Harmonic and unscaled. The slab is fixed but for atoms bonded to the adsorbate (unless 6.5 or more times as heavy as their partner), so some modes are partly the slab's. The zero-point change is with all of it fixed. The adsorbed list has only modes with over 12% of their kinetic energy on the adsorbate, so it may lack the Si–N stretching against the surface, in which mostly the slab's lighter atom moves. Modes against the surface are rough, and those under 100 cm⁻¹ aren't listed.", "free_per_cm": [489, 486, 486, 244, 134, 134, 134], "adsorbed_per_cm": [696, 290, 224, 223, 190, 177, 163, 156, 152, 138, 137, 126, 122, 122, 119, 116, 116, 113, 109, 105, 104], "change_of_zero_point_energy_on_adsorption_eV": -0.02}, "structure": {"about": "In Å, from the slab's nearest atom, with z along the outward normal.", "cell_ang": [[12.409, 0.0, 0.0], [0.0, 12.409, 0.0], [0.0, 0.0, 26.0]], "adsorbate": ["Si 0.00 0.00 1.84", "Br 1.97 1.89 1.60", "Br -1.95 -1.92 1.60", "Br 1.97 -1.89 1.60", "Br -1.95 1.92 1.60"], "nearest_atoms_of_the_slab": ["N 0.00 0.00 0.00", "Ta -1.44 -1.46 -0.95", "Ta -1.44 1.46 -0.95", "Ta 1.44 1.45 -0.95", "Ta 1.44 -1.44 -0.95", "N 3.11 3.12 -1.06", "N 3.11 -3.12 -1.06", "N -3.10 3.12 -1.08", "N -3.10 -3.12 -1.08", "N 0.01 -3.13 -0.89", "N 0.02 3.13 -0.89", "N 3.13 0.00 -1.03", "N -3.16 0.00 -1.00", "Ta 4.76 -1.66 -1.09", "Ta 4.76 1.66 -1.09"]}}, "as_the_other_functionals_relaxed_it": {"rev-vdW-DF2": {"lattice_longer_by_percent": 0.4, "bond_from_its_Br_to_Ta_ang": 2.65}}, "orbital_levels_from_the_vacuum_eV": {"about": "An empty level within 1.2 eV of the vacuum is left out.", "r²SCAN+rVV10": {"free_adsorbate": {"highest_filled": -7.7, "lowest_empty": -2.33}}}, "notes_on_the_results": {"doubts": ["It counts as whole, but has 4 Br–Si bonds stretched by over 18%, and so has gone part of the way to a reaction."]}, "runs_below": "They are those on the slab with its adsorbate, and any that ran out of memory. The references' had like inputs, and are left out with their warnings. The first steps were stopped after six on purpose, which the DFT code can call a failure.", "run_times": ["run in the DFT code that needed more memory, 15 runs: 126 to 1,005 s each on 8 vCPUs (AMD EPYC, Intel Xeon).", "relaxations with a learned potential, and not DFT (101 atoms): 31 s on one shared H100.", "search for poses with the learned potential PET-MAD-S 1.6.0 and D3 (101 atoms): 973 s on 16 vCPUs (AMD EPYC).", "r²SCAN+rVV10 first steps from several poses in the DFT code, 3 runs (101 atoms): 1,388 to 5,123 s each on 16 vCPUs (AMD EPYC, Intel Xeon).", "r²SCAN+rVV10 relaxation, 3 runs (101 atoms): 414 to 1,521 s each on 16 vCPUs (AMD EPYC, Intel Xeon).", "run in the DFT code that needed more memory: 10,931 s on 16 vCPUs (Intel Xeon).", "r²SCAN+rVV10 forces at displaced structures, for vibrations, in the DFT code (101 atoms): 8,890 s on 32 vCPUs (AMD EPYC).", "r²SCAN+rVV10 single point, 2 runs (101 atoms): 653 to 1,503 s each on 16 vCPUs (AMD EPYC, Intel Xeon).", "rev-vdW-DF2 relaxation, 2 runs (101 atoms): 346 to 399 s each on 16 vCPUs (AMD EPYC).", "rev-vdW-DF2 single point, 2 runs (101 atoms): 96 to 306 s each on 16 vCPUs (AMD EPYC, Intel Xeon).", "vdW-DF2 relaxation, 2 runs (101 atoms): 451 to 1,694 s each on 16 vCPUs (AMD EPYC, Intel Xeon).", "vdW-DF2 single point, 2 runs (101 atoms): 170 to 261 s each on 16 vCPUs (AMD EPYC, Intel Xeon)."]}